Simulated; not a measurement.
{"formula": "Cs3W2Cl9", "space_group": "P6_3/mmc", "property": "refractive index and optical absorption", "method": {"name": "r²SCAN+U+rVV10 by independent particles, moved to HSE06's gap, without excitons, local fields, phonons or spin–orbit coupling", "program": "dft", "known_error": "We have no test on magnets, and in our tests on 54 other crystals with direct gaps over 1.2 eV, it missed the refractive index measured below the gap by 3% on average."}, "notes": ["In a magnet one shift for all transitions is crude, and those within an ion's own shell, which colour many such crystals, are missing. If p, d or f levels of W form a band edge, spin–orbit coupling mixes them, which can brighten a weak or forbidden transition, though not one that parity forbids.", "Spin–orbit coupling, which is left out, may change the gap and this spectrum.", "The onsets share the error of HSE06's gap. In our one test on a magnet of a 4d or 5d metal HSE06's gap was about 2 eV wider than the measured one, and in 44 magnetic insulators of 3d metals it missed by 0.7 eV on average.", "The remaining notes are on the crystal's structure and ground state.", "The magnetic orders were compared without spin–orbit coupling, which is strong on W, and can change which is lowest.", "r²SCAN+U+rVV10 can choose the wrong magnetic order, or give one to a crystal that really has none."], "caution": "Some of these results are doubtful; see the notes after them.", "structure": {"cell": {"a": 7.236, "c": 17.91}, "sites": [["Cs", "2b", 0, 0, 0.25], ["Cs", "4f", "1/3", "2/3", 0.0742], ["W", "4f", "1/3", "2/3", 0.6653], ["Cl", "6h", 0.5043, 0.0086, 0.25], ["Cl", "12k", 0.1733, 0.3466, 0.5906]], "relaxed_in": "r²SCAN+U+rVV10 (U = 3 eV on W)", "starting_structure": "a measured one from the Crystallography Open Database"}, "values": {"refractive_index_at_long_wavelengths": 1.92, "electronic_permittivity": 3.69, "refractive_index_at_589_nm": 1.99, "refractive_index_at_589_nm_by_polarisation": {"across c": 1.95, "along c": 2.05}, "birefringence_at_long_wavelengths": 0.062, "birefringence_at_589_nm": 0.096, "abbe_number": 17, "onset_of_direct_absorption_at_1_per_μm_eV": 3.26, "onset_above_band_gap_eV": 0.08, "onset_of_direct_absorption_at_10_per_μm_eV": 3.47, "direct_absorption_at_589_nm_per_μm": 0, "efficiency_of_an_ideal_solar_cell_0.5_μm_thick_by_direct_absorption_percent": 2.4}, "ground_state": {"method": "r²SCAN+U+rVV10", "program": "dft", "energy_above_hull_meV_per_atom": 0, "magnetic_order": "antiferromagnetic"}, "notes_on_the_results": {"notes": ["Every transition is moved down by 0.84 eV, which makes the least direct gap 3.24 eV, as in HSE06. The band gap in HSE06 is 3.18 eV, and without phonons nothing is absorbed between the two.", "The transition across r²SCAN+U+rVV10's least direct gap is weak: its Kane energy 2|p|²/m is 0.13 eV, as a mean over polarisations (0.03 across c and 0.32 along c). Several states lie at each end, and the Kane energy is summed over those at one end. The first transition at that point whose mean Kane energy is 1 eV or more lies 0.34 eV higher.", "The polarisations' onsets lie close together: their spread, from where one reaches 1 per μm to where all do, is 0.05 eV.", "Up to 10 eV, the mean ε₂, smoothed, has peaks of 1.7 at 3.6 eV, 3.5 at 6.5 eV and 4.4 at 7.4 eV.", "Sunlight (AM1.5G) offers 1.1 mA/cm² above the band gap of 3.18 eV, of which a film 500 nm thick on a mirror, with no reflection at its front, absorbs 0.9 by direct transitions. With only the radiative loss of a perfect absorber with that gap, a film's efficiency would be 2.4%.", "The order of its spins splits polarisations that the given structure makes alike, so the spread of the onsets is unsure, and the birefringence may owe something to that order.", "The remaining notes are on the crystal's structure and ground state.", "The lowest calculated mixture of competing phases rests on the fitted energy of W, with which that metal's compounds are usually off by 0.1 eV for each of its atoms, and seldom by over 0.3. Alloys and other metal-rich compounds of W are left out in r²SCAN+U+rVV10, and one of them might lower the mixture.", "The ground state's band edges weren't searched for again with spin–orbit coupling, so its gap with that may be too wide.", "The gap in r²SCAN+U+rVV10 may be too narrow, but a U on Mo or W can also open a gap in a crystal that is really a metal.", "A U works against bonds between atoms of Mo or W, and favours moments in their place: in our tests with r²SCAN, it removed the pairs of MoO₂'s measured structure, and took the real La₂Mo₂O₇ from 9 to 67 meV per atom above the hull. Here such atoms have moments and lie near enough to bond, so those moments, the structure and any gap may be false, and the crystal may seem more stable than it is."]}, "run_times": {"this_property": ["HSE06 single point with band energies (56 atoms, 4 k-points, bands at 3 k-points, spin-polarised): 2.0 min on 32 vCPUs (AMD EPYC).", "PBEsol+U single point (56 atoms, 2 k-points, spin-polarised): 39 s on 4 vCPUs (AMD EPYC).", "HSE06 single point (56 atoms, 4 k-points, spin-polarised): 11 min on 32 vCPUs (AMD EPYC).", "r²SCAN+U+rVV10 single point with independent-particle optics (56 atoms, 45 k-points, 324 empty bands, spin-polarised): 76 min on 32 vCPUs (AMD EPYC).", "r²SCAN+U+rVV10 single point with independent-particle optics (56 atoms, 45 k-points, 1 k-point for the optics, 177 empty bands, spin-polarised): 3.2 min on 16 vCPUs (AMD EPYC).", "Together these used 48 vCPU-hours."]}}